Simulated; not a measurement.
{"formula": "BaYCuSe3", "space_group": "Cmcm", "property": "infrared spectrum", "method": {"name": "r²SCAN+rVV10, from the harmonic vibrations at Γ and the Born charges, with the response to a field in r²SCAN", "program": "dft", "known_error": "In our tests of r²SCAN on 200 measured infrared and Raman lines of 41 crystals, half of the frequencies were within 1.6% and nine in ten within 7%, soft ones worst, but no intensity was compared with a measurement."}, "notes": ["By symmetry, the optical modes are 5Ag + 4B1g + B2g + 5B3g, seen in Raman spectra alone; 6B1u + 6B2u + 4B3u, seen in infrared spectra alone; and 2Au, seen in neither.", "The lines are at their harmonic, transverse frequencies. Stability away from Γ wasn't calculated. Intensities are areas, averaged over directions and for a mole of the formula as it's written. A relative one has the largest as 100, and is null where symmetry forbids the line. Brackets give the direction of the field that is absorbed. Only the main shares of the kinetic energy are given. A line with no motion named may still stretch bonds.", "The remaining notes are on the crystal's structure and ground state.", "r²SCAN+rVV10 puts Cu's and Ag's filled d levels too high, so such a compound's gap is typically 0.6 to 1.1 eV too narrow, and can close."], "structure": {"cell": {"a": 4.148, "b": 13.908, "c": 10.591}, "sites": [["Ba", "4c", 0, 0.2538, 0.25], ["Y", "4a", 0, 0, 0], ["Cu", "4c", 0, 0.533, 0.25], ["Se", "4c", 0, 0.9321, 0.25], ["Se", "8f", 0, 0.3648, 0.5616]], "relaxed_in": "r²SCAN+rVV10", "starting_structure": "a calculated one from the Materials Project"}, "values": {"infrared_active_lines": 16, "strongest_line_cm-1": 150, "its_intensity_km_per_mol": 473, "total_intensity_km_per_mol": 1340, "highest_polar_longitudinal_frequency_cm-1": 244, "lines": [{"frequency_cm-1": 51, "symmetry": "B1u (∥ c)", "relative_intensity": 3, "raman_active": false, "kinetic_energy": "Ba 37%, Se 37%, Y 21%"}, {"frequency_cm-1": 57, "symmetry": "B1g", "relative_intensity": null, "raman_active": true, "kinetic_energy": "Ba 38%, Cu 36%, Se 26%"}, {"frequency_cm-1": 64, "symmetry": "Ag", "relative_intensity": null, "raman_active": true, "kinetic_energy": "Ba 41%, Se 31%, Cu 28%"}, {"frequency_cm-1": 65, "symmetry": "Au", "relative_intensity": null, "raman_active": false, "kinetic_energy": "Se 51%, Y 49%"}, {"frequency_cm-1": 69, "symmetry": "B3g", "relative_intensity": null, "raman_active": true, "kinetic_energy": "Ba 76%, Se 20%"}, {"frequency_cm-1": 72, "symmetry": "B3u (∥ a)", "relative_intensity": 0, "raman_active": false, "kinetic_energy": "Cu 56%, Se 26%, Y 18%"}, {"frequency_cm-1": 84, "symmetry": "B1g", "relative_intensity": null, "raman_active": true, "kinetic_energy": "Ba 51%, Cu 41%"}, {"frequency_cm-1": 87, "symmetry": "B3g", "relative_intensity": null, "raman_active": true, "kinetic_energy": "Cu 52%, Se 33%, Ba 15%"}, {"frequency_cm-1": 92, "symmetry": "B3u (∥ a)", "relative_intensity": 2, "raman_active": false, "kinetic_energy": "Ba 68%, Y 17%"}, {"frequency_cm-1": 94, "symmetry": "B2u (∥ b)", "relative_intensity": 10, "raman_active": false, "kinetic_energy": "Cu 40%, Se 32%, Ba 20%"}, {"frequency_cm-1": 94, "symmetry": "B1u (∥ c)", "relative_intensity": 5, "raman_active": false, "kinetic_energy": "Se 40%, Y 30%, Cu 29%"}, {"frequency_cm-1": 97, "symmetry": "Ag", "relative_intensity": null, "raman_active": true, "kinetic_energy": "Ba 53%, Cu 25%, Se 22%"}, {"frequency_cm-1": 98, "symmetry": "B1u (∥ c)", "relative_intensity": 11, "raman_active": false, "kinetic_energy": "Se 40%, Ba 36%, Y 19%"}, {"frequency_cm-1": 110, "symmetry": "B2u (∥ b)", "relative_intensity": 22, "raman_active": false, "kinetic_energy": "Ba 49%, Se 35%"}, {"frequency_cm-1": 132, "symmetry": "B2g", "relative_intensity": null, "raman_active": true, "kinetic_energy": "Se 100%"}, {"frequency_cm-1": 136, "symmetry": "B1g", "relative_intensity": null, "raman_active": true, "kinetic_energy": "Se 91%"}, {"frequency_cm-1": 142, "symmetry": "B2u (∥ b)", "relative_intensity": 1, "raman_active": false, "kinetic_energy": "Se 39%, Y 33%, Cu 27%", "motion": "stretches Cu–Se"}, {"frequency_cm-1": 148, "symmetry": "Au", "relative_intensity": null, "raman_active": false, "kinetic_energy": "Y 51%, Se 49%"}, {"frequency_cm-1": 150, "symmetry": "B3g", "relative_intensity": null, "raman_active": true, "kinetic_energy": "Se 89%"}, {"frequency_cm-1": 150, "symmetry": "B3u (∥ a)", "relative_intensity": 100, "raman_active": false, "kinetic_energy": "Y 48%, Se 47%"}, {"frequency_cm-1": 154, "symmetry": "B1g", "relative_intensity": null, "raman_active": true, "kinetic_energy": "Se 75%, Cu 22%", "motion": "stretches Cu–Se"}, {"frequency_cm-1": 156, "symmetry": "B3u (∥ a)", "relative_intensity": 2, "raman_active": false, "kinetic_energy": "Se 77%, Cu 21%", "motion": "stretches Cu–Se"}, {"frequency_cm-1": 160, "symmetry": "Ag", "relative_intensity": null, "raman_active": true, "kinetic_energy": "Se 64%, Cu 33%", "motion": "stretches Cu–Se"}, {"frequency_cm-1": 161, "symmetry": "B1u (∥ c)", "relative_intensity": 45, "raman_active": false, "kinetic_energy": "Se 42%, Cu 32%, Y 26%", "motion": "stretches Cu–Se"}, {"frequency_cm-1": 162, "symmetry": "Ag", "relative_intensity": null, "raman_active": true, "kinetic_energy": "Se 92%"}, {"frequency_cm-1": 167, "symmetry": "B2u (∥ b)", "relative_intensity": 4, "raman_active": false, "kinetic_energy": "Se 90%"}, {"frequency_cm-1": 178, "symmetry": "Ag", "relative_intensity": null, "raman_active": true, "kinetic_energy": "Se 91%"}, {"frequency_cm-1": 180, "symmetry": "B3g", "relative_intensity": null, "raman_active": true, "kinetic_energy": "Se 60%, Cu 39%", "motion": "stretches Cu–Se"}, {"frequency_cm-1": 190, "symmetry": "B1u (∥ c)", "relative_intensity": 0, "raman_active": false, "kinetic_energy": "Y 48%, Se 36%, Cu 16%"}, {"frequency_cm-1": 195, "symmetry": "B3g", "relative_intensity": null, "raman_active": true, "kinetic_energy": "Se 99%"}, {"frequency_cm-1": 197, "symmetry": "B2u (∥ b)", "relative_intensity": 32, "raman_active": false, "kinetic_energy": "Y 59%, Se 32%"}, {"frequency_cm-1": 206, "symmetry": "B1u (∥ c)", "relative_intensity": 48, "raman_active": false, "kinetic_energy": "Se 60%, Y 39%"}, {"frequency_cm-1": 210, "symmetry": "B2u (∥ b)", "relative_intensity": 0, "raman_active": false, "kinetic_energy": "Y 66%, Se 28%"}]}, "ground_state": {"method": "r²SCAN+rVV10", "program": "dft", "energy_above_hull_meV_per_atom": 0, "magnetic_order": "none"}, "notes_on_the_results": {"notes": ["The Born charges, as means over directions and each element's atoms, are 2.93 for Ba, 3.74 for Y, 0.45 for Cu and −2.38 for Se."]}, "run_times": {"this_property": ["r²SCAN+rVV10 finite-difference Γ-point phonons with their ground state (12 atoms, 96 k-points): 1.7 min on 16 vCPUs (AMD EPYC).", "r²SCAN DFPT permittivity and Born charges with their ground state (12 atoms, 96 k-points, 96-point k-mesh for the density and further k-points of its own for the field's response): 43 s on 16 vCPUs (AMD EPYC).", "Together these used 39 vCPU-minutes."]}}